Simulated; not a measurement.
{"formula": "BeSe", "space_group": "F-43m", "property": "the band gap in LAK, TASK, mTASK or HLE17, semilocal stand-ins for a hybrid", "method": {"name": "a meta-GGA made for gaps, starting from the crystal as relaxed in r²SCAN", "program": "VASP 6.6.1", "settings": {"functional": "HLE17"}, "run_in": "HLE17", "in_general": "Each meta-GGA is self-consistent on the ground state's structure and magnetic order, without spin–orbit coupling. In our tests against measured gaps, mean errors for s–p semiconductors and wide-gap insulators were: TASK +0.1 and −0.5 eV, mTASK +0.4 and +0.5, LAK −0.2 and −2.4, HLE17 −0.3 and −1.7, and r²SCAN −0.6 and −2.5. All were low for oxides with empty d shells, and TASK averaged −0.7 in oxides and fluorides. VASP gives the levels, and our own scripts find the band edges. Any check in GPAW calls Libxc through a wrapper of our own for LAK and HLE17, and makes some of its PAW files afresh.", "caveats": ["HLE17's authors scaled its exchange and correlation empirically, partly to match semiconductors' measured band gaps, and this crystal may have been among those used."]}, "values": {"band_gap_in_HLE17_in_eV": 4.02, "excess_of_the_least_direct_gap_over_the_band_gap_in_HLE17_in_eV": 1.18}, "structure": {"cell": {"a": 5.163}, "sites": [["Be", "4a", 0, 0, 0], ["Se", "4c", 0.25, 0.25, 0.25]], "relaxed_in": "r²SCAN", "starting_structure": "a calculated one from the Materials Project"}, "notes_on_the_results": {"notes": ["Band gap in HLE17, by VASP, on the structure that r²SCAN gave: 4.02 eV, indirect, from Γ to X. The least direct gap is 5.20 eV, at Γ.", "Band gap in r²SCAN itself, by our DFT code in the ground state: 3.13 eV, indirect, from Γ to X."]}, "run_times": {"this_calculation": ["VASP, HLE17 ground state and band-edge search (2 atoms, 7×7×7 k-mesh): 33 s on 16 vCPUs (AMD EPYC)."]}}